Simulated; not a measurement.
{"formula": "Co2FeSi", "space_group": "P4/mmm", "property": "magnetic ground state among collinear orders", "method": {"name": "r²SCAN", "program": "dft", "known_error": "On metals of V to Ni other than oxides and halides in our tests, it told rightly whether a magnet has a net moment or is an antiferromagnet in 82 of 96, made strong magnets' net moments 14% too large on average, and gave moments to 13 of 22 that have no magnetic order. Its competing phases and elements may have used one too. Put on one zero, their energies agreed within 0.13 meV per atom in nine of ten, but about one magnetic run in fifty ended in another state."}, "notes": ["The moments are spins alone, and a site's is that within a sphere whose radius is about 0.4 of its atom's shortest bond.", "The polarisation is averaged over about 0.1 eV.", "Moments that are too large can reverse the polarisation's sign, as they do in iron.", "r²SCAN puts the magnetic metals Cr, Fe and Co too low in energy beside many of their compounds, so one that has been made can seem unstable, most of all where that element is among its competing phases.", "In our tests r²SCAN made most magnetic metals' net moments too large, a few by over half. A weak moment can be several times too large, and even a large one may not be real."], "caution": "Some of these results are doubtful; see the notes after them.", "values": {"magnetic_order": "ferromagnetic", "kind_of_order_is_decided_in_this_method": true, "net_moment_μB_per_formula_unit": 5.85, "magnetisation_T": 1.55, "site_moments_μB": {"Co": 1.52, "Fe": 3.08}, "spin_polarisation_at_fermi_level_percent": 25, "list_of_orders": [{"order": "parallel spins", "energy_meV_per_magnetic_atom": 0}, {"order": "spins opposed in 1/4 of the Co–Fe pairs at 2.43 Å and half of the Co–Co pairs at 2.79 Å", "energy_meV_per_magnetic_atom": 152}, {"order": "spins opposed in 1/4 of the Co–Fe pairs at 2.43 Å and 1/4 of the Co–Co pairs at 2.79 Å", "energy_meV_per_magnetic_atom": 167}]}, "measured": ["Measured on Co2FeSi (L2_1 full Heusler, Fm-3m): ordered moment 1.2 μB (for Co, 300 K, XMCD at L2).", "Measured on Co2FeSi (L2_1 full Heusler, Fm-3m): ordered moment 2.6 μB (for Fe, 300 K, XMCD at L2).", "Measured on Co2FeSi (Fm-3m): saturation magnetisation 1.546 T (bulk).", "Measured on Co2FeSi (L21, Fm-3m): saturation magnetisation 1.508 T.", "Measured on Co2FeSi (L2_1 Heusler, Fm-3m): saturation moment per atom 1.492 μB (5 K, SQUID magnetometry).", "Measured on Co2FeSi (Fm-3m): saturation moment per atom 1.49 μB.", "Measured on Co2FeSi (L2_1): saturation moment per atom 1.5 μB."], "structure": {"cell": {"a": 3.944, "c": 2.829}, "sites": [["Co", "2e", 0, 0.5, 0.5], ["Fe", "1a", 0, 0, 0], ["Si", "1c", 0.5, 0.5, 0]], "relaxed_in": "r²SCAN", "starting_structure": "a calculated one from the Alexandria database"}, "ground_state": {"method": "r²SCAN", "program": "dft", "energy_above_hull_meV_per_atom": 50}, "notes_on_the_results": {"notes": ["By their coarse meshes of k-points, the list's energies can be several meV off.", "The crystal lies 50 meV per atom above another structure of this formula, one from the Materials Project in space group Fm-3m.", "This is the lowest state found from 11 collinear starts. The list's distances and energies, per Co or Fe atom, are from rougher runs with fewer k-points, on the structure relaxed from parallel spins. With the two compared states relaxed and with the full k-points, the best other state lies 141 meV per Co or Fe atom higher. The list leaves out further states, from +249 up."]}}